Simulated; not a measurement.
{"formula": "HoGa6", "space_group": "P4/nbm", "property": "relaxed structure and formation energy", "method": {"name": "r²SCAN", "program": "our DFT code", "known_error": "On compounds of trivalent lanthanides with 4f in the core in our tests, it missed measured volumes by 1.5% and five formation enthalpies by 0.1 eV per atom on average. Its competing phases and elements may have used one too. Put on one zero, their energies agreed within 0.13 meV per atom in nine of ten, but about one magnetic run in fifty ended in another state."}, "notes": ["A learned potential took the relaxation's first steps, and DFT finished it. No distortion of lower symmetry was looked for, except any that an order of spins or orbitals brings, so the crystal may be unstable against one.", "The hull is built from a list of measured and predicted phases of these elements, in the same method. Most of those were relaxed by a learned potential and then loosely by DFT, which in a few left the potential's cell as it was.", "The states at the Fermi level are averaged over about 0.1 eV.", "A label such as Ga1 counts that element's sites, in the structure's order.", "Our list of phases has no other structure of this formula, so none was compared.", "Ho is calculated as trivalent, with its 4f electrons held in the core, so their moment and levels are left out. Its PAW file is pslibrary's, regenerated with an added f projector that was set by agreement with VASP.", "Holding 4f in the core leaves false steps in formation energy from one lanthanide to the next. The energy above the hull mostly cancels these steps. A frozen 4f shell overstates the lanthanides' contraction. In our r²SCAN tests against measured cells, insulators' volumes were typically 2% too large with Pr or Nd and 1 to 2% too small with Dy to Tm, against 0.5% too large with Y, La or Lu."], "structure": {"origin_choice": 2, "cell": {"a": 5.908, "c": 7.48}, "sites": [["Ho", "2c", 0.75, 0.25, 0], ["Ga", "4g", 0.25, 0.25, 0.1615], ["Ga", "8m", 0.0676, 0.9324, 0.3506]], "relaxed_in": "r²SCAN", "before_relaxation": {"source": "a calculated one from the Materials Project", "space_group": "P4/nbm", "origin_choice": 2, "cell": {"a": 5.903, "c": 7.496}, "sites": [["Ho", "2c", 0.75, 0.25, 0], ["Ga", "4g", 0.25, 0.25, 0.1608], ["Ga", "8m", 0.0656, 0.9344, 0.3496]]}}, "values": {"formation_energy_eV_per_atom": -0.337, "energy_above_hull_meV_per_atom": 0, "band_gap_eV": 0.0, "states_at_fermi_level_per_eV_per_atom": 0.15, "unenhanced_sommerfeld_coefficient_mJ_per_K2_per_mol_of_atoms": 0.35, "density_g_per_cm3": 7.42, "volume_Å3_per_atom": 18.65, "magnetic_order_without_4f_moments": "none", "dimensions_of_bonding": 3, "is_polar": false, "nearest_neighbours_Å": {"Ga–Ga": 2.42, "Ho–Ga": 3.03}, "neighbours": {"Ho": "12 Ga (4 at 3.03 and 8 at 3.19 Å)", "Ga1": "5 Ga (1 at 2.42 and 4 at 2.59 Å) and 4 Ho at 3.19 Å", "Ga2": "10 Ga (3 at 2.50 to 2.59 and 7 at 3.05 to 3.10 Å) and 1 Ho at 3.03 Å"}, "lowest_mixture_of_other_formulas": [{"formula": "HoGa3", "space_group": "P6_3/mmc", "share_of_atoms": 0.571, "formation_energy_eV_per_atom": -0.575, "structure_is_from": "the Materials Project"}, {"formula": "Ga", "share_of_atoms": 0.429}], "energy_above_that_mixture_meV_per_atom": -8}, "notes_on_the_results": {"notes": ["The formation energy is relative to hcp Ho (taken without spin, though weak 5d moments would lower it by about 20 meV per atom) and α-Ga.", "The relaxed crystal is itself among the listed phases, one from the Materials Project, and the Materials Project or the COD lists a sample in its space group.", "No moments survive from a start with parallel spins.", "Its electrons could fill whole bands, but these overlap the next by at least 1.27 eV."]}, "run_times": {"relaxation_and_ground_state": ["The learned potential PET-OMat, first guess at the structure, which DFT may not use (14 atoms): 11 s on 4 vCPUs (AMD EPYC).", "Our DFT code, r²SCAN single point, 4 runs (14 atoms): from 12 s (150 k-points, light settings) to 28 s (360 k-points) on 4 vCPUs (AMD EPYC), summing to 79 s.", "Our DFT code, r²SCAN relaxation (14 atoms, 150 k-points, 8 steps): 13 s on 16 vCPUs (AMD EPYC).", "Our DFT code, r²SCAN single point with band energies (14 atoms, 192 k-points, bands at 90 k-points): 13 s on 16 vCPUs (AMD EPYC).", "Together these used 13 vCPU-minutes."]}}